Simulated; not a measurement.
{"formula": "AgGeF5", "space_group": "C2/c", "property": "lattice thermal conductivity", "of": {"temperature_K": 300}, "method": {"name": "the phonons' Boltzmann equation with three-phonon, four-phonon and isotope scattering, and wave-like tunnelling between branches, on forces from r²SCAN", "program": "The DFT code, phono3py 4.13 and FourPhonon 1.3, with our own scripts for the force constants", "known_error": "In our tests near 300 K, some in PBEsol, crystals that were too anharmonic for this method or had imaginary modes came out at 0.3 to 4 times the measured value."}, "notes": ["The crystal is taken as perfectly ordered, and any mixing of its elements on one kind of site, as in a solid solution, would usually lower the conductivity, and greatly if their masses differ widely.", "An element's sites are numbered in the order in which the structure lists them.", "Wavevectors q are in the reciprocal axes of the conventional cell. After ≡ comes the shortest equivalent one.", "The remaining notes are on the crystal's structure and ground state.", "r²SCAN puts Cu's and Ag's filled d levels too high, so such a compound's gap is typically 1 to 2 eV too narrow, and can close."], "caution": "Some of these results are doubtful; see the notes after them.", "structure": {"cell": {"a": 8.559, "b": 9.719, "c": 6.117, "beta": 125.13}, "sites": [["Ag", "4e", 0, 0.1296, 0.25], ["Ge", "4c", 0.25, 0.25, 0], ["F", "4e", 0, 0.6821, 0.25], ["F", "8f", 0.1588, 0.0887, 0.0122], ["F", "8f", 0.2378, 0.3068, 0.2651]], "relaxed_in": "r²SCAN", "starting_structure": "a calculated one from the Alexandria database"}, "values": {"conductivity_W_per_m_K": null}, "ground_state": {"method": "r²SCAN", "program": "dft", "energy_above_hull_meV_per_atom": 0, "magnetic_order": "none"}, "notes_on_the_results": {"notes": ["The conductivity isn't settled, since at 300 K the calculated widths of its phonons are on average 8.2% of their frequencies, and we trust this perturbation theory only up to 8%. Without four-phonon scattering, whose calculated rates are unsure once they are so high, the mean width would be 5.3%. The fitted force constants give no imaginary phonon.", "The solution itself came to 1.14 W/(m K), as a mean over directions. That and the figures below may be far off, and count as no values. In our tests, crystals that were too anharmonic mostly came out at 0.4 to 0.9 times their measured conductivities, but CuI at 4 times. The force constants were fitted to the forces in 100 randomly displaced supercells, with Born charges found by perturbation theory with r²SCAN.", "By direction, the solution came to 1.47 W/(m K) along a, 0.49 along b and 0.90 along c, and its principal values are 0.49, 0.87 and 2.07. The lowest lies along b.", "The heat capacity is 2.30 MJ/(m³ K). In displacements as large as classical thermal motion's, the cubic forces are 18% of the harmonic ones. The strongest bonds set that figure, which says little of a loosely held atom. Over all the modes, most of which carry little heat, the phonons' widths are on average 8.2% of their frequencies, and would be 5.3% without four-phonon scattering. Four-phonon collisions make 25% of the scattering of those that carry the heat.", "Half of the heat is carried by phonons below 131 cm⁻¹, and nine tenths below 352, in a spectrum that reaches 694 and whose widest gap runs from 556 to 617. Half is carried by free paths of over 2.4 nm, in modes that hold 3.3% of the heat capacity. Half is carried by phonons that are faster than 2.0 km/s, and half by those that live longer than 0.67 ps. These medians follow whichever modes still carry the heat, so more scattering can raise them. Those figures are of the mean over directions. In the worst one, half of the heat is carried by modes that hold 0.45% of the heat capacity, and the carriers' velocities have a median component that way of 1.2 km/s, and their lifetimes a median of 2.3 ps. In the best, those are 3.3%, 2.1 km/s and 0.58 ps.", "By frequency, in steps of 50 cm⁻¹ from zero, the shares of the heat are 39, 10, 4, 5, 12, 12, 9, 3 and 2%, with 4% above 450. By branch, counted from the lowest at each wavevector, the first 6 carry 15, 14, 11, 3, 1 and 1%, and the other 36 together 55%.", "These are the 8 modes with the largest shares of the heat on this mesh of 630 wavevectors, each with its number of equivalent wavevectors, its frequency, speed and lifetime, and their joint share: branch 2 at q = (0, 0, 1/9), ×2, 17 cm⁻¹, 2.5 km/s, 19 ps, 1.6%; branch 3 at q = (1/7, 0, 0), ×2, 33 cm⁻¹, 4.3 km/s, 5.4 ps, 1.4%; branch 3 at q = (1/7, 0, −1/9), ×2, 26 cm⁻¹, 3.9 km/s, 6.7 ps, 1.3%; branch 3 at q = (0, 1/5, 0), ×2, 20 cm⁻¹, 2.8 km/s, 9.7 ps, 1.2%; branch 3 at q = (1/7, 1/5, −1/9), ×4, 29 cm⁻¹, 3.4 km/s, 4.1 ps, 1.1%; branch 3 at q = (0, 0, 1/9), ×2, 31 cm⁻¹, 4.4 km/s, 3.9 ps, 1.1%; branch 3 at q = (0, 1/5, 1/9), ×4, 37 cm⁻¹, 3.9 km/s, 2.8 ps, 1.0%; branch 3 at q = (1/7, 1/5, 0), ×4, 35 cm⁻¹, 3.9 km/s, 2.6 ps, 1.0%. The modes nearest Γ also stand for the longer waves that the mesh misses, so their shares, and those of the lowest frequencies, depend on the mesh. The four-phonon rates are sampled at random, so the lifetime and share of a mode that is scattered mostly that way can be far off.", "It would be 28% higher without four-phonon scattering, the same with one isotope of each element, and the same by relaxation times, which treat every collision as resisting the flow. Tunnelling between modes gives 29% of it, or 0.33 W/(m K), which is left out of the shares of the heat above. Our own correction for the longest sound waves, which phono3py's mesh samples poorly, gives 5% of the conductivity. In grains of 100 nm, whose walls scatter every phonon, it is 1.09 W/(m K), or 96% as much. That includes 0.33 W/(m K) of tunnelling, which was calculated again with the walls' scattering added to the modes' widths. Of the heat in those grains, tunnelling aside, half is carried below 152 cm⁻¹ and nine tenths below 359, and the lowest three branches carry 37%. With tunnelling, the conductivity within such a grain is 1.42 W/(m K) along a, 0.46 along b and 0.84 along c. Tunnelling isn't calculated again for the mean values without four-phonon scattering and with one isotope of each element, but is held at 0.33 W/(m K).", "By the fitted force constants, the lowest optical mode at Γ is 44 cm⁻¹, with 69% of its kinetic energy on F (34% on F3 and 29% on F1) and 31% on Ag; and the lowest mode of the waves that double the cell, at the zone-boundary point q = (1, 0, 0) ≡ (0, 1, 0), is 18 cm⁻¹, moving the atoms mostly along a, with 39% of its kinetic energy on Ag, 34% on F (14% on F3 and 13% on F2) and 27% on Ge. Under 40 cm⁻¹ the fit can be off by tens of cm⁻¹, and can hide a weak instability. A mode can be low because its atoms are heavy, so these shares needn't show which atom is held most loosely.", "At 300 K its phonons are strongly damped. Heat then also shifts their frequencies, which is left out, and can change the value by a third or more.", "A separate calculation of its harmonic spectrum, by frozen waves, found no imaginary mode at its own wavevectors."]}, "run_times": {"this_property": ["Drawing of randomly displaced supercells: 2 s on 4 vCPUs (AMD EPYC).", "r²SCAN single point, 42 runs: from 10 s (56 atoms, 2 k-points) to 23 s (42 atoms, 2×2×2 k-mesh) on 4 vCPUs (AMD EPYC), summing to 11 min.", "r²SCAN single point, 62 runs: from 7 s (70 atoms, 4 k-points) to 19 s (70 atoms, 12 k-points) on 16 vCPUs, summing to 11 min.", "r²SCAN DFPT permittivity and Born charges with their ground state (14 atoms, 80 k-points, further k-points of its own for the field's response): 27 s on 16 vCPUs (AMD EPYC).", "phono3py and FourPhonon, phonon Boltzmann transport with three-phonon scattering and randomly sampled four-phonon processes, after a fit of force constants to given forces (14 atoms, 630 three-phonon q-points): 12 min on 16 vCPUs (AMD EPYC).", "Together these used 7.1 vCPU-hours."]}}